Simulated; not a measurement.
{"formula": "La2ZnGa7", "space_group": "P-4m2", "property": "orbital make-up of the electronic states", "method": {"name": "r²SCAN, with Löwdin's projections of the states", "program": "our DFT code", "known_error": "In our tests on 61 crystals, our DFT code and VASP agreed within 0.05 eV on a centre and 1 point on a share nine times in ten, but another choice of orbitals often changes a share by 10 to 60% of itself, and typically moves a centre by 0.1 eV, or by 0.3 for an early metal's d and 0.7 for a metal's p."}, "notes": ["Our DFT code projects the states on free atoms' orbitals, made orthogonal by Löwdin's method, and our own script averages over energy, so counts and shares are approximate.", "A shell's centre is the mean energy of the middle 80% of its filled states, over all its element's atoms, and its marks are the means around their 10% and 90% points. Its count includes its share of the bonds, so a formally empty shell has one too.", "In our tests against measurement (in arXiv:1505.05245 and arXiv:2007.11150), r²SCAN put the d states of Zn and Cd 1.6 to 3.2 eV too high.", "Energies are from the Fermi level, and states are counted down to −12 eV, or −17 for La 5d, Zn 3d, Ga 4s and Ga 4p. A shell may have gaps between its marks, so its centre is a mean and needn't be a level. Weight in a distant band can pull a mark far out, and the centre too.", "Densities of states are of both spins, and are converged to about 5%, except beside narrow peaks and in dips. Those at the Fermi level are averaged over about 0.1 eV, so beside a steep edge they take in its tail.", "The rest of the states lies in shells that aren't named, such as most elements' outer s, or in no orbital, as between the atoms. Most metals' empty p shells aren't projected on, so their neighbours' counts and shares take in part of that weight.", "The d shell of La is wide enough to take in part of the neighbours' states, so its weight in the filled states and at the Fermi level can be too high.", "The f shell of La is empty in the free atom, so its count is mixed in from other states, and its weight in the filled states and at the Fermi level depends much on the projection."], "values": {"filled_shells": {"La 5d": {"electrons_per_atom": 2.1, "centre_eV": -2.92, "lower_mark_eV": -7.8, "upper_mark_eV": -0.7}, "La 4f": {"electrons_per_atom": 0.2, "centre_eV": -1.53, "lower_mark_eV": -4.9, "upper_mark_eV": -0.2}, "Zn 3d": {"electrons_per_atom": 9.9, "centre_eV": -7.88, "lower_mark_eV": -8.2, "upper_mark_eV": -7.5}, "Ga 4s": {"electrons_per_atom": 1.0, "centre_eV": -7.15, "lower_mark_eV": -10.2, "upper_mark_eV": -2.7}, "Ga 4p": {"electrons_per_atom": 2.2, "centre_eV": -3.75, "lower_mark_eV": -8.5, "upper_mark_eV": -1.1}}, "states_at_the_fermi_level_per_eV_per_atom": 0.27, "mean_states_per_eV_per_atom_in_ranges_from_the_fermi_level": {"−1.5 to 0 eV": 0.28, "−0.3 to 0 eV": 0.29, "0 to 0.3 eV": 0.33, "0 to 1.5 eV": 0.69}, "shares_at_the_fermi_level_percent": {"Ga 4p": 42, "La 5d": 30, "Ga 4s": 12, "La 4f": 9, "the rest": 7}, "states_at_the_fermi_level_per_eV_per_atom_of_its_element": {"La 5d": 0.4, "La 4f": 0.12, "Zn 3d": 0.009, "Ga 4s": 0.045, "Ga 4p": 0.16}}, "structure": {"cell": {"a": 4.412, "c": 10.328}, "sites": [["La", "2g", 0, 0.5, 0.248], ["Zn", "1a", 0, 0, 0], ["Ga", "1b", 0.5, 0.5, 0], ["Ga", "1c", 0.5, 0.5, 0.5], ["Ga", "1d", 0, 0, 0.5], ["Ga", "2g", 0, 0.5, 0.6315], ["Ga", "2g", 0, 0.5, 0.8708]], "relaxed_in": "r²SCAN", "starting_structure": "a calculated one from the Alexandria database"}, "ground_state": {"method": "r²SCAN", "program": "our DFT code", "energy_above_hull_meV_per_atom": 0, "magnetic_order": "none"}, "notes_on_the_results": {"notes": ["Within 1.5 eV of the Fermi level the density of states, per eV and atom and averaged over about 0.1 eV, is highest (1.70) at the upper end of that range. Within 1.5 eV of the Fermi level it is lowest (0.16) at −0.40 eV."]}, "run_times": {"this_property": ["Our DFT code, r²SCAN single point with density of states (10 atoms, 256 k-points, 1,575-point k-mesh for the density of states): 32 s on 16 vCPUs (AMD EPYC)."]}}